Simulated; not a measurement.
{"formula": "Ta4ZnGe", "space_group": "P4/mcc", "property": "electric field gradients and quadrupole couplings", "method": {"name": "r²SCAN", "program": "dft", "known_error": "In our tests on 74 crystals, 83 quadrupole couplings of various elements lay typically 10% from the measured ones, and within 25% four times in five, though small ones can be far off."}, "notes": ["The gradients are for atoms at rest. Vzz is the tensor's principal value of largest size. A coupling is the size of eQVzz/h, for the isotope's tabulated quadrupole moment Q (Stone, IAEA, INDC(NDS)-0833, 2021).", "Spin–orbit coupling is left out, which can move the gradients at and beside Ta. In our tests it moved some heavy elements' by next to nothing, and Bi's in Bi₂Se₃ by over half."], "caution": "Some of these results are doubtful; see the notes after them.", "structure": {"cell": {"a": 6.24, "c": 5.112}, "sites": [["Ta", "8m", 0.1554, 0.3408, 0], ["Zn", "2a", 0, 0, 0.25], ["Ge", "2c", 0.5, 0.5, 0.25]], "relaxed_in": "r²SCAN", "starting_structure": "a calculated one from the Alexandria database"}, "values": {"sites": {"Ta": {"Vzz_1e21_V_per_m2": 10.8, "asymmetry": 0.37, "isotope": "181Ta", "quadrupole_coupling_size_MHz": 831, "highest_NQR_line_MHz": 176}, "Zn": {"Vzz_1e21_V_per_m2": 2.96, "asymmetry": 0.0, "Vzz_axis": "along c (towards a neighbouring Zn)", "isotope": "67Zn", "quadrupole_coupling_size_MHz": 8.72, "highest_NQR_line_MHz": 2.62}, "Ge": {"Vzz_1e21_V_per_m2": 12.2, "asymmetry": 0.0, "isotope": "73Ge", "quadrupole_coupling_size_MHz": 58.0, "highest_NQR_line_MHz": 9.67}}}, "ground_state": {"method": "r²SCAN", "program": "dft", "energy_above_hull_meV_per_atom": 56, "magnetic_order": "none"}, "notes_on_the_results": {"notes": ["At Ta and Ge, a coarser mesh of k-points may change the gradient by up to a quarter, or by 0.04 × 10²¹ V/m² where it is small."]}, "run_times": {"this_property": ["r²SCAN single point with electric field gradients (12 atoms, 900 k-points): 11 s on 16 vCPUs (AMD EPYC).", "r²SCAN single point with electric field gradients (12 atoms, 432 k-points): 21 s on 4 vCPUs (Intel Xeon).", "Together these used 4.3 vCPU-minutes."]}}